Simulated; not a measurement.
{"formula": "Ca4Ti3O10", "space_group": "I4/mmm", "property": "phonon spectrum", "method": {"name": "harmonic phonons by finite displacements in r²SCAN", "program": "Our DFT code for the forces and phonopy 4.13 for the interpolation, with our own scripts for the force constants and sums", "known_error": "In our tests of r²SCAN, 11 of 136 crystals with a measured structure had an imaginary mode, and in 7 crystals whose lowest mode was at 20i to 73i cm⁻¹, VASP's lay within 9 cm⁻¹ of it."}, "notes": ["The force constants are from frozen waves at 4 distinct wavevectors, on a superlattice that is at least 7 Å across.", "The LO–TO splitting is from Born charges and ε∞ found by perturbation theory in our DFT code with r²SCAN.", "The optical frequencies at Γ are without the shift of the longitudinal modes.", "The zone's boundary is listed only where a wave doubles the cell.", "The dispersion's lines are in the reciprocal axes of the conventional cell, and run from Γ up to the wave that doubles the primitive cell. A point with * is interpolated, which is least sure for the lowest branches, and can make a real mode imaginary. At ζ = 0 the longitudinal modes have their shift for that direction. On a superlattice under 10 Å across, a low mode with * can be off by half or more, as one was in our test of HfVGe.", "A negative frequency is an imaginary one.", "Wavevectors q are in the reciprocal axes of the conventional cell.", "The remaining notes are on the crystal's structure and ground state.", "The gap in r²SCAN is typically 20 to 30% too narrow, by our tests."], "caution": "Some of these results are doubtful; see the notes after them.", "structure": {"cell": {"a": 3.847, "c": 27.157}, "sites": [["Ca", "4e", 0, 0, 0.2968], ["Ca", "4e", 0, 0, 0.4309], ["Ti", "2a", 0, 0, 0], ["Ti", "4e", 0, 0, 0.1435], ["O", "4c", 0, 0.5, 0], ["O", "4e", 0, 0, 0.0709], ["O", "4e", 0, 0, 0.2141], ["O", "8g", 0, 0.5, 0.1418]], "relaxed_in": "r²SCAN", "starting_structure": "a calculated one from the Open Quantum Materials Database"}, "values": {"has_imaginary_modes": true, "most_imaginary_frequency_cm-1": -205, "most_imaginary_at": "q = (1/2, 1/2, 0)", "highest_frequency_cm-1": 893, "optical_frequencies_at_gamma_cm-1": [-99, -99, -27, -27, 63, 63, 74, 74, 110, 110, 122, 122, 137, 179, 179, 188, 188, 188, 197, 200, 200, 206, 211, 211, 214, 235, 235, 245, 245, 253, 259, 262, 283, 292, 292, 303, 486, 518, 555, 583, 583, 592, 592, 600, 600, 684, 777, 798], "highest_longitudinal_frequency_at_gamma_cm-1": 830, "frequencies_at_zone_boundary_cm-1": {"q = (1/2, 1/2, 0)": [-205, -182, -170, -159, -159, -131, -78, -28, 52, 58, 68, 106, 113, 119, 124, 147, 170, 171, 173, 217, 227, 240, 253, 274, 314, 346, 359, 396, 400, 407, 433, 440, 449, 460, 462, 474, 478, 496, 500, 510, 511, 515, 534, 556, 557, 576, 585, 592, 872, 880, 893], "q = (1/2, 0, 1/2)": [-162, -59, 62, 67, 73, 87, 92, 101, 107, 111, 128, 138, 143, 156, 156, 156, 181, 196, 197, 200, 203, 234, 239, 248, 255, 263, 273, 274, 282, 295, 313, 313, 328, 360, 408, 415, 448, 470, 514, 528, 541, 555, 558, 566, 570, 576, 588, 589, 826, 836, 851], "q = (0, 0, 1)": [-95, -95, -31, -31, 50, 50, 56, 56, 76, 76, 98, 98, 102, 114, 123, 123, 164, 180, 180, 191, 191, 196, 196, 206, 214, 214, 214, 215, 215, 250, 254, 258, 272, 272, 281, 282, 282, 283, 464, 488, 515, 584, 584, 592, 592, 600, 600, 686, 756, 800, 814]}, "dispersion_cm-1": {"(ζ, 0, 0)": {"ζ = 0": [-99, -27, -27, 0, 0, 0, 37, 63, 74, 74, 107, 110, 122, 122, 137, 153, 179, 179, 188, 188, 195, 197, 200, 200, 206, 211, 214, 234, 235, 245, 245, 253, 259, 262, 283, 292, 292, 303, 453, 486, 518, 555, 583, 584, 592, 592, 600, 684, 777, 798, 830], "ζ = 1/2*": [-162, -58, 62, 67, 73, 86, 92, 102, 103, 111, 128, 138, 143, 156, 156, 166, 181, 183, 197, 198, 214, 227, 239, 248, 252, 266, 271, 282, 285, 295, 313, 313, 317, 369, 400, 419, 447, 470, 515, 526, 544, 554, 558, 566, 570, 576, 588, 589, 826, 836, 851], "ζ = 1": [-95, -95, -31, -31, 50, 50, 56, 56, 76, 76, 98, 98, 102, 114, 123, 123, 164, 180, 180, 191, 191, 196, 196, 206, 214, 214, 214, 215, 215, 250, 254, 258, 272, 272, 281, 282, 282, 283, 464, 488, 515, 584, 584, 592, 592, 600, 600, 686, 756, 800, 814]}, "(ζ, ζ, 0)": {"ζ = 0": [-99, -27, -27, 0, 0, 0, 37, 63, 74, 74, 107, 110, 122, 122, 137, 153, 179, 179, 188, 188, 195, 197, 200, 200, 206, 211, 214, 234, 235, 245, 245, 253, 259, 262, 283, 292, 292, 303, 453, 486, 518, 555, 583, 584, 592, 592, 600, 684, 777, 798, 830], "ζ = 1/4*": [-56, -29, -26, 32, 66, 73, 80, 84, 93, 94, 98, 105, 117, 121, 140, 141, 143, 149, 169, 180, 200, 206, 260, 262, 291, 295, 307, 315, 331, 332, 333, 346, 358, 368, 368, 399, 404, 435, 467, 498, 501, 539, 566, 568, 577, 585, 591, 606, 837, 841, 854], "ζ = 1/2": [-205, -182, -170, -159, -159, -131, -78, -28, 52, 58, 68, 106, 113, 119, 124, 147, 170, 171, 173, 217, 227, 240, 253, 274, 314, 346, 359, 396, 400, 407, 433, 440, 449, 460, 462, 474, 478, 496, 500, 510, 511, 515, 534, 556, 557, 576, 585, 592, 872, 880, 893]}, "(0, 0, ζ)": {"ζ = 0": [-99, -99, -27, -27, 0, 0, 0, 63, 63, 74, 74, 110, 110, 122, 122, 164, 179, 179, 188, 188, 188, 200, 200, 206, 211, 211, 212, 214, 235, 235, 245, 245, 253, 259, 283, 291, 292, 292, 465, 486, 518, 583, 583, 592, 592, 600, 600, 684, 758, 798, 815], "ζ = 1/2*": [-97, -97, -30, -30, 29, 29, 55, 63, 63, 73, 73, 105, 105, 122, 122, 151, 170, 180, 180, 189, 189, 198, 198, 203, 212, 212, 214, 223, 223, 236, 253, 258, 259, 259, 283, 287, 289, 289, 464, 487, 517, 584, 584, 592, 592, 600, 600, 685, 757, 799, 814], "ζ = 1": [-95, -95, -31, -31, 50, 50, 56, 56, 76, 76, 98, 98, 102, 114, 123, 123, 164, 180, 180, 191, 191, 196, 196, 206, 214, 214, 214, 215, 215, 250, 254, 258, 272, 272, 281, 282, 282, 283, 464, 488, 515, 584, 584, 592, 592, 600, 600, 686, 756, 800, 814]}}, "density_of_states": {"bin_width_cm-1": 50, "percent_of_modes": [2, 10, 11, 10, 9, 7, 7, 6, 5, 4, 5, 11, 1, 0, 0, 0, 4, 2], "percent_imaginary": 6.1}, "mean_frequency_cm-1": null, "zero_point_energy_meV_per_atom": null, "vibrational_entropy_J_per_K_mol_atoms": null, "isochoric_heat_capacity_J_per_K_mol_atoms": null}, "ground_state": {"method": "r²SCAN", "program": "our DFT code", "energy_above_hull_meV_per_atom": 51, "magnetic_order": "none"}, "notes_on_the_results": {"notes": ["There are imaginary modes at 4 of the 4 wavevectors that were calculated. The lowest calculated mode is 205i cm⁻¹ at q = (1/2, 1/2, 0). It has 100% of its kinetic energy on O, and moves the atoms mostly perpendicular to c. O moves furthest. So the crystal would distort at 0 K, unless zero-point motion prevents it. Heat can make such a structure stable, which harmonic phonons can't show.", "The sums over the modes don't count as values, since they need every mode to be real. With every imaginary mode, which is 6.1% of all, taken as a real one of the same size, the sums over the zone give a mean frequency of 315 cm⁻¹, a zero-point energy of 58.5 meV per atom, and at 298 K an entropy of 24.4 and a heat capacity of 20.0 J/(K·mol of atoms). The lowest gap in the spectrum runs from 686 to 756 cm⁻¹.", "The remaining notes are on the crystal's structure and ground state.", "Another structure of this formula, one from the Materials Project in space group Pbca, lies 44 meV per atom below the crystal."]}, "run_times": {"this_property": ["Our DFT code, r²SCAN single point (17 atoms, 200 k-points): 18 s on 4 vCPUs (AMD EPYC).", "Our DFT code, r²SCAN single point, 51 runs: from 12 s (17 atoms, 200 k-points) to 46 s (34 atoms, 100 k-points) on 16 vCPUs (AMD EPYC), summing to 25 min.", "Our DFT code, r²SCAN DFPT permittivity and Born charges with their ground state (17 atoms, 81 k-points, further k-points of its own for the field's response): 21 s on 16 vCPUs (AMD EPYC).", "phonopy, phonon spectrum and thermal properties from given force constants (17 atoms): 6 s on 4 vCPUs (AMD EPYC).", "phonopy, phonon density of states from given force constants (17 atoms): 3 s on 4 vCPUs (AMD EPYC).", "phonopy, phonon dispersion from given force constants (17 atoms): 1 s on 4 vCPUs (AMD EPYC).", "Together these used 6.9 vCPU-hours."]}}